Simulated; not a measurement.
{"formula": "NdSF", "space_group": "P4/nmm", "property": "Seebeck coefficient against doping and temperature", "of": {"carriers": "electrons"}, "method": {"name": "Boltzmann equation at a constant relaxation time, on r²SCAN's bands with spin–orbit coupling", "program": "VASP 6.6.1 and BoltzTraP2 26.3.1", "known_error": "In our only tests with gaps over 1 eV in r²SCAN, on three oxides and TiCoSb, whose gaps reach 2.2 eV, it fell short of all 14 measured coefficients, typically by a third."}, "notes": ["The bands are VASP's, with its own PAW files, since our DFT code can't give spin–orbit coupling with the PAW files that we made to hold 4f in the core. So their gap without the coupling can differ from the ground state's.", "BoltzTraP2 interpolated the bands from 144 k-points that symmetry leaves distinct, and misses further points near the edges by about 1 meV.", "Each mass is that of one parabolic band with as many electrons and the same conductivity or Seebeck coefficient.", "The values without an axis are for grains of all orientations side by side.", "While one sign of carrier conducts, the coefficient depends on how the relaxation time changes with energy, and not on its length. The second set of values has scattering in proportion to the density of states, which in doped crystals missed measurements by more, nearly always falling short, and sometimes had the wrong sign.", "The highest power factor is sought among the dopings of 10¹⁷ to 10²¹ per cm³ that give the coefficient the carriers' own sign, and leave the Fermi level within 0.5 eV of the gap.", "Doping only moves the Fermi level in the static crystal's bands, which is crude at 10²¹ per cm³. Phonon drag and polarons are left out, and whether the crystal can be so doped or so heated isn't calculated.", "The remaining notes are on the crystal's structure and ground state.", "Nd is calculated as trivalent, with its 4f electrons held in the core, so their moment and levels are left out. Its PAW file is pslibrary's, regenerated with an added f projector that was set by agreement with VASP.", "The gap in r²SCAN is typically 20 to 30% too narrow, by our tests."], "caution": "Some of these results are doubtful; see the notes after them.", "structure": {"origin_choice": 2, "cell": {"a": 3.946, "c": 6.935}, "sites": [["Nd", "2c", 0.25, 0.25, 0.2281], ["S", "2c", 0.25, 0.25, 0.6487], ["F", "2a", 0.75, 0.25, 0]], "relaxed_in": "r²SCAN", "starting_structure": "a measured one from the Crystallography Open Database"}, "values": {"net_doping_per_cm3": [1e+18, 1e+19, 1e+20, 1e+21], "seebeck_coefficient_microvolt_per_K": {"300 K": [-390, -200, -61, null], "600 K": [-479, -284, -113, null], "900 K": [-532, -336, -154, null]}, "seebeck_coefficient_with_scattering_by_density_of_states_microvolt_per_K": {"300 K": [-341, -159, -40, null], "600 K": [-432, -239, -80, null], "900 K": [-484, -288, -113, null]}, "seebeck_coefficient_by_axis_microvolt_per_K": {"a": {"300 K": [-390, -200, -61, null], "600 K": [-479, -284, -113, null], "900 K": [-532, -336, -154, null]}, "c": {"300 K": [-390, -200, -61, null], "600 K": [-479, -284, -112, null], "900 K": [-530, -333, -150, null]}}, "conductivity_over_relaxation_time_1e18_per_ohm_m_s": {"300 K": [0.07, 0.7, 6.8, null], "600 K": [0.069, 0.69, 6.7, null], "900 K": [0.068, 0.67, 6.6, null]}, "conductivity_over_relaxation_time_by_axis_1e18_per_ohm_m_s": {"a": {"300 K": [0.09, 0.9, 8.7, null], "600 K": [0.089, 0.88, 8.6, null], "900 K": [0.087, 0.87, 8.5, null]}, "c": {"300 K": [0.03, 0.3, 2.9, null], "600 K": [0.03, 0.3, 2.9, null], "900 K": [0.029, 0.29, 2.8, null]}}, "undoped_seebeck_coefficient_microvolt_per_K": {"900 K": -453}, "undoped_seebeck_coefficient_with_scattering_by_density_of_states_microvolt_per_K": {"900 K": -874}, "undoped_seebeck_coefficient_by_axis_microvolt_per_K": {"a": {"900 K": -435}, "c": {"900 K": -567}}, "undoped_conductivity_over_relaxation_time_1e18_per_ohm_m_s": {"900 K": 0.00035}, "undoped_conductivity_over_relaxation_time_by_axis_1e18_per_ohm_m_s": {"a": {"900 K": 0.00045}, "c": {"900 K": 0.00014}}, "undoped_carriers_of_each_sign_per_cm3": {"900 K": 3800000000000000.0}, "fermi_level_above_the_conduction_band_bottom_eV": {"300 K": [-0.05, 0.02, 0.17, null], "600 K": [-0.16, -0.03, 0.16, null], "900 K": [-0.29, -0.1, 0.14, null]}, "conductivity_mass_in_electron_masses": {"300 K": [0.4, 0.4, 0.42, null], "600 K": [0.41, 0.41, 0.42, null], "900 K": [0.42, 0.42, 0.43, null]}, "seebeck_mass_in_electron_masses": {"300 K": [0.45, 0.45, 0.45, null], "600 K": [0.45, 0.45, 0.45, null], "900 K": [0.45, 0.45, 0.45, null]}, "highest_power_factor_over_relaxation_time_1e10_W_per_m_K2_s": {"300 K": 3.1, "600 K": 8.7, "900 K": 16}, "doping_at_that_power_factor_per_cm3": {"300 K": 3e+19, "600 K": 7e+19, "900 K": 1e+20}, "seebeck_coefficient_at_that_power_factor_microvolt_per_K": {"300 K": -131, "600 K": -132, "900 K": -135}, "gap_of_these_bands_eV": 1.59}, "ground_state": {"method": "r²SCAN", "program": "our DFT code", "energy_above_hull_meV_per_atom": 0, "magnetic_order_without_4f_moments": "none"}, "notes_on_the_results": {"notes": ["The bands have a gap of 1.59 eV, against a gap of 1.67 eV without spin–orbit coupling. The 4f electrons of Nd are held in the core. That leaves out their moments, which would scatter the carriers, and their levels, which may lie in the gap and trap them.", "Within 0.3 eV of their bottom, the conduction bands have minima at Γ (one valley).", "The undoped values hang on the gap, and the coefficient above all on the assumption that electrons and holes have the same relaxation time. At 900 K they hold only for a perfect crystal, since a real one's defects can outnumber so few carriers. At 900 K the coefficient can be tens of μV/K off, since the sums count no state over 18 kT from the Fermi level. At 300 and 600 K the gap is too wide for the sums to give them.", "A null Seebeck coefficient at one doping is where the Fermi level would lie over 0.5 eV beyond the gap, which wasn't calculated."]}, "run_times": {"this_property": ["VASP, r²SCAN single point, 2 runs (6 atoms): 37 s (75 k-points, light settings) and 51 s (192 k-points) on 4 vCPUs (Intel Xeon).", "VASP, r²SCAN single point with band energies (6 atoms, 96 k-points, bands at 90 k-points): 73 s on 4 vCPUs (Intel Xeon).", "VASP, r²SCAN+SOC single point with band energies, 3 runs (6 atoms, 96 k-points): from 7.8 min (bands at 50 k-points) to 10 min (bands at 68 k-points) on 4 vCPUs, summing to 27 min.", "BoltzTraP2, band interpolation and Boltzmann transport (6 atoms, 10 bands, 144 irreducible k-points): 4 s on 4 vCPUs (AMD EPYC).", "BoltzTraP2, band interpolation and search for valleys (6 atoms, 10 bands, 144 irreducible k-points): 3 s on 4 vCPUs (AMD EPYC).", "Together these used 2.0 vCPU-hours."]}}